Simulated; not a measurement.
{"formula": "CsNi2S3", "space_group": "P-3m1", "property": "band gap", "method": {"name": "HSE06, without phonons or spin–orbit coupling, but for the values that name the coupling", "program": "dft", "known_error": "In our tests on eight compounds of Cr, Fe, Co or Ni without moments, HSE06's gap was always wider than the measured one, by 0.5 to 2.3 eV, about as much as it lay above plain r²SCAN's."}, "values": {"band_gap_eV": 1.36, "gap_type": "indirect", "valence_top_at": "K", "conduction_bottom_at": "M", "least_direct_gap_eV": 1.54, "least_direct_gap_at": "M", "band_gap_with_spin_orbit_eV": 1.3}, "structure": {"cell": {"a": 6.648, "c": 7.209}, "sites": [["Cs", "2d", "1/3", "2/3", 0.4067], ["Ni", "1a", 0, 0, 0], ["Ni", "3e", 0.5, 0, 0], ["S", "6i", 0.1712, 0.8288, 0.8454]], "relaxed_in": "r²SCAN", "starting_structure": "a calculated one from the Alexandria database"}, "ground_state": {"method": "r²SCAN", "program": "dft", "energy_above_hull_meV_per_atom": 17, "band_gap_eV": 0.78, "magnetic_order": "none"}, "notes_on_the_results": {"notes": ["The gap with spin–orbit coupling is HSE06's, less the 0.06 eV that the coupling takes from the gap in r²SCAN on this structure."]}, "run_times": {"this_property": ["HSE06 single point with band energies (12 atoms, 4×4×4 k-mesh, bands at 4 k-points): 24 s on 16 vCPUs (AMD EPYC).", "r²SCAN+SOC single point with band energies (12 atoms, 4×4×4 k-mesh, with a search for the band edges over many further k-points): 16 s on 16 vCPUs (Intel Xeon).", "Together these used 11 vCPU-minutes.", "Of these, the runs added for a study of the band edges with spin–orbit coupling (methods run: r²SCAN+SOC) used 4.3 vCPU-minutes.", "A calculation may also rest on runs that weren't added for it."]}}